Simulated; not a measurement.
{"formula": "VCuZnAl", "space_group": "P4mm", "property": "optical response and colour of a metal", "method": {"name": "r²SCAN", "program": "dft", "known_error": "In our tests on 21 metals, its reflectance near 633 nm missed the measured one by 4 percentage points in the median, but by 19 to 28 in copper, TiN and AuAl₂, and in an earlier test by 38 in VN."}, "notes": ["The spectrum is that of independent particles, without local fields or spin–orbit coupling. The free electrons' damping isn't calculated, but taken as 0.1 eV. The transitions between bands are smeared by 0.1 eV, and their lifetimes, which would smooth peaks and dips, are left out.", "A reflectance is a flat surface's at normal incidence, and the colour is that of its mirror reflection in daylight. They and ε are means over polarisations. The film is free-standing and has that mean ε, and the sunlight is AM1.5G. The sphere is far smaller than the wavelength, and a value for a range is a mean over photon energy.", "r²SCAN puts the filled d bands of Cu too high, so any transitions from them begin too low, in a true metal by some tenths of an eV. These are the figures of the magnetic order that is given, and can change much with that order. The plasma energy and colour can be far off if the moments are false.", "The lowest plasmon is taken as the first energy at which ε₁ rises through zero with an ε₂ under 2, or under 5 if that zero is sharp. The strongest peak of energy loss can lie far higher. Over 8 eV ε₁ often grazes zero, so the plasmon can be many eV wide, and another zero could have counted. Its energy hasn't been tested against measurement."], "caution": "The crystal's structure or ground state is in some doubt; see the notes after the results.", "values": {"unscreened_plasma_energy_of_free_electrons_eV": 3.91, "least_unscreened_plasma_energy_over_polarisations_eV": 3.33, "polarisation_of_plasmon_and_onset": "across c", "lowest_plasmon_eV": 16.42, "interband_onset_eV": null, "reflectance_percent": {"450 nm": 56, "550 nm": 59, "633 nm": 58, "650 nm": 59}, "permittivity_at_633_nm": {"ε1": 0.7, "ε2": 27}, "interband_ε2": {"0.5 eV": 26, "0.75 eV": 22, "1 eV": 32, "1.25 eV": 37, "1.5 eV": 38, "2 eV": 27, "3 eV": 18, "5 eV": 10}, "colour_CIELAB": {"L*": 81, "a*": 0, "b*": 2, "C*": 2}, "sunlight_absorbed_by_an_opaque_piece_percent": 41, "daylight_through_a_10_nm_film_percent": 17, "width_of_hyperbolic_range_eV": 0.0, "absorption_of_a_small_sphere_in_water_um2_per_um3": {"400 to 700 nm": 12, "700 to 1350 nm": 3.3}, "mean_interband_ε2_from_800_to_2500_nm": 31}, "structure": {"cell": {"a": 2.707, "c": 7.321}, "sites": [["V", "1a", 0, 0, 0], ["Cu", "1a", 0, 0, 0.4996], ["Zn", "1b", 0.5, 0.5, 0.7338], ["Al", "1b", 0.5, 0.5, 0.2674]], "relaxed_in": "r²SCAN", "starting_structure": "a calculated one from the Alexandria database"}, "ground_state": {"method": "r²SCAN", "program": "dft", "energy_above_hull_meV_per_atom": 34, "magnetic_order": "antiferromagnetic"}, "notes_on_the_results": {"notes": ["The free electrons' plasma energy is 3.91 eV (4.2 across c and 3.3 along c). The plasmon is given for light polarised across c, where the crystal conducts best. That polarisation's ε₁ first rises through zero at 0.69 eV, but with an ε₂ of 23 that is too damped to count as a plasmon. The lowest zero that is sharp, or has little loss, is the plasmon at 16.42 eV.", "Up to 8 eV, the mean ε₂ of the transitions between bands has a local peak of 39 at 1.6 eV. For light polarised across c, the ε₂ of the transitions between bands is already over 1 at 0.3 eV, the lowest energy that is looked at, so no onset is given. A clear window, in which it stays under 1 just above the plasmon, is looked for only where the plasmon lies under 5 eV.", "The absorption of a small sphere of it in water has no strong, clear peak between 0.5 and 5 eV, but rises to 53 μm² per μm³ by 5 eV. The sphere's plasmon needs ε₁ near −3.5 and a small ε₂.", "From 2.09 eV to 2.61 eV, ε₁ is negative for one polarisation and positive for another, and that is the widest of several such stretches. But to count as hyperbolic it has to be larger in size than ε₂ in both, and no such range is 0.05 eV wide. Within that stretch it comes nearest at 2.17 eV, where ε is −1.7 + 27i across c and 1.7 + 27i along c.", "The remaining notes are on the crystal's structure and ground state.", "Only some starts reach its moments, and DFT often gives such a metal moments that the real one lacks, so this one's may not be real."]}, "run_times": {"this_property": ["r²SCAN single point with independent-particle optics (8 atoms, 810 k-points, 405-point k-mesh for the optics, 93 bands, k·p interpolation between the k-points, spin-polarised): 2.0 min on 4 vCPUs (AMD EPYC)."]}}